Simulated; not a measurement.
{"formula": "SrPt2Zn9", "space_group": "I4_1/amd", "property": "electric field gradients and quadrupole couplings", "method": {"name": "r²SCAN", "program": "dft", "known_error": "These runs use's own PAW data, which differ from the ground state's."}, "notes": ["The gradients are for atoms at rest. Vzz is the tensor's principal value of largest size. A coupling is the size of eQVzz/h, for the isotope's tabulated quadrupole moment Q (Stone, IAEA, INDC(NDS)-0833, 2021). A site's number counts its element's sites in the structure's order.", "Spin–orbit coupling is left out, which can move the gradients at and beside Pt. In our tests it moved some heavy elements' by next to nothing, and Bi's in Bi₂Se₃ by over half.", "We haven't compared a gradient at Pt with measurement, so the known error doesn't cover it."], "caution": "Some of these results are doubtful; see the notes after them.", "values": {"sites": {"Sr": {"Vzz_1e21_V_per_m2": 0.26, "asymmetry": 0.0, "isotope": "87Sr", "quadrupole_coupling_size_MHz": 1.89, "highest_NQR_line_MHz": 0.315}, "Pt": {"Vzz_1e21_V_per_m2": 14.3, "asymmetry": 0.55, "Vzz_axis": "towards a neighbouring Zn"}, "Zn1": {"Vzz_1e21_V_per_m2": 4.55, "asymmetry": 0.0, "isotope": "67Zn", "quadrupole_coupling_size_MHz": 13.4, "highest_NQR_line_MHz": 4.03}, "Zn2": {"Vzz_1e21_V_per_m2": -4.69, "asymmetry": 0.84, "isotope": "67Zn", "quadrupole_coupling_size_MHz": 13.8, "highest_NQR_line_MHz": 3.76}}}, "structure": {"origin_choice": 2, "cell": {"a": 10.603, "c": 6.94}, "sites": [["Sr", "4a", 0, 0.75, 0.125], ["Pt", "8d", 0, 0, 0.5], ["Zn", "4b", 0, 0.25, 0.375], ["Zn", "32i", 0.1231, 0.0407, 0.1834]], "relaxed_in": "r²SCAN", "starting_structure": "a calculated one from the Alexandria database"}, "ground_state": {"method": "r²SCAN", "program": "dft", "energy_above_hull_meV_per_atom": 0, "magnetic_order": "none"}, "notes_on_the_results": {"notes": ["By Löwdin's projections in the DFT code, Pt's d orbitals hold 9.36 electrons, and dxy + dx²−y² − (dxz + dyz)/2 − dz² is −0.02, with z along the axis of Vzz. These counts move charge from anions to cations, so they compare only between sites with like neighbours, and to about 0.03 electron. A positive imbalance makes Vzz more positive, but uneven p orbitals, which aren't counted, often outweigh it.", "The gradient at Pt is what is left of large parts that cancel.", "At Sr, Zn1 and Zn2, a coarser mesh of k-points may change the gradient by up to a quarter, or by 0.04 × 10²¹ V/m² where it is small.", "Where the asymmetry is near 1, Vzz's sign and axis say little."]}, "run_times": {"this_property": ["r²SCAN single point with electric field gradients (24 atoms, 500 k-points): 64 s on 4 vCPUs (Intel Xeon).", "r²SCAN single point with electric field gradients on a coarser k-mesh as a check (24 atoms, 256 k-points): 2.6 min on 4 vCPUs (Intel Xeon).", "r²SCAN single point (24 atoms, 256 k-points): 43 s on 16 vCPUs (Intel Xeon).", "Together these used 26 vCPU-minutes."]}}